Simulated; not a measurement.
{"formula": "CuMo2SbO8", "space_group": "C2/c", "property": "band gap under pressure", "method": {"name": "r²SCAN, from cells of slightly less and more volume with the shape and atoms relaxed, at 0 K", "program": "dft", "known_error": "In our tests of r²SCAN on nine mostly stiff crystals without moments, the gap's dE/d ln V was on average 1.0 eV from the measured one and its dE/dP 7 meV per GPa, though a soft crystal's error per GPa can be many times that."}, "notes": ["The slopes leave out spin–orbit coupling, which can change them.", "The remaining notes are on the crystal's structure and ground state.", "r²SCAN binds monovalent Cu in oxides too weakly against divalent Cu and the metal, by about 0.1 eV for each Cu atom in our test against measurement. So it makes Cu₂O unstable against CuO and Cu, though the real one is stable.", "r²SCAN puts Cu's and Ag's filled d levels too high, so such a compound's gap is typically 0.8 to 1.5 eV too narrow, and can close."], "values": {"gap_slope_with_pressure_meV_per_GPa": 23.5, "gap_slope_with_log_volume_eV": -1.71, "least_direct_gap_slope_with_log_volume_eV": -1.54, "hydrostatic_bulk_modulus_GPa": 72.8}, "structure": {"cell": {"a": 21.811, "b": 4.907, "c": 5.561, "beta": 100.56}, "sites": [["Cu", "4c", 0.25, 0.25, 0], ["Mo", "8f", 0.1379, 0.2425, 0.2758], ["Sb", "4e", 0, 0.6915, 0.25], ["O", "8f", 0.0525, 0.4108, 0.1179], ["O", "8f", 0.1049, 0.0365, 0.4834], ["O", "8f", 0.1613, 0.4583, 0.9512], ["O", "8f", 0.2112, 0.0823, 0.2802]], "relaxed_in": "r²SCAN", "starting_structure": "a measured one from the Crystallography Open Database"}, "ground_state": {"method": "r²SCAN", "program": "dft", "energy_above_hull_meV_per_atom": 4, "band_gap_eV": 0.76, "band_gap_with_spin_orbit_eV": 0.74, "magnetic_order": "none"}, "notes_on_the_results": {"notes": ["With 2% less and more volume (steps of 0.02 in ln V), and the shape and atoms relaxed, the pressure changes by +1.73 and −1.18 GPa, which is a bulk modulus of 72.8 GPa. Each 1% of volume changes a by 0.29%, b by 0.40% and c by 0.25%, and the angles too.", "The r²SCAN gap changes by +36 meV when squeezed and by −32 meV when stretched, so dE/d ln V is −1.71 eV and dE/dP is 23.5 meV per GPa.", "The least direct gap changes by +34 meV when squeezed and by −28 meV when stretched, so its dE/d ln V is −1.54 eV and its dE/dP is 21.1 meV per GPa."]}, "run_times": {"this_property": ["r²SCAN relaxation in a fixed cell, 9 runs (24 atoms, 144 k-points): from 14 s (3 steps) to 58 s (8 steps) on 16 vCPUs (AMD EPYC), summing to 6.0 min.", "r²SCAN single point with band energies, 3 runs (24 atoms, 100 k-points, bands at 38 k-points): 12 to 15 s each on 16 vCPUs (AMD EPYC), summing to 40 s.", "Together these used 1.8 vCPU-hours."]}}